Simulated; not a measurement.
{"formula": "LaMgGa", "space_group": "Pnma", "property": "plasma frequency and Fermi velocity", "method": {"name": "r²SCAN", "program": "The DFT code and BoltzTraP2 26.3.1", "known_error": "In our tests on 28 metals, its plasma frequencies missed the measured ones by 13% in the median and were mostly too high, most of all in the magnets Fe and FeSn, at 1.7 and 2.6 times the measured."}, "notes": ["BoltzTraP2 interpolated the bands from 795 irreducible k-points. The sums over the Fermi surface are at 300 K, without spin–orbit coupling. The plasma frequency is Drude's, unscreened. All electrons are taken to have one mean free path λ, which isn't calculated. Correlations that make electrons heavier are left out."], "values": {"plasma_frequency_eV": 2.54, "rms_fermi_velocity_1e5_m_per_s": 5.37, "resistivity_times_mean_free_path_1e-16_ohm_m2": 43.5, "lowest_plasma_frequency_eV": 2.42, "highest_plasma_frequency_eV": 2.73, "resistivity_times_mean_free_path_along_best_axis_1e-16_ohm_m2": 38.2, "resistivity_times_mean_free_path_along_worst_axis_1e-16_ohm_m2": 47.0}, "structure": {"cell": {"a": 6.504, "b": 5.177, "c": 9.105}, "sites": [["La", "4c", 0.2334, 0.25, 0.0821], ["Mg", "4c", 0.0042, 0.25, 0.7334], ["Ga", "4c", 0.2255, 0.25, 0.4137]], "relaxed_in": "r²SCAN", "starting_structure": "a calculated one from the Open Quantum Materials Database"}, "ground_state": {"method": "r²SCAN", "program": "dft", "energy_above_hull_meV_per_atom": 62, "magnetic_order": "none"}, "notes_on_the_results": {"notes": ["The plasma frequency is 2.73 eV along a, 2.46 along c and 2.42 along b, with a root mean square of 2.54. On their own k-mesh, these sums have 0.22 states per eV and atom at the Fermi level.", "The resistivity times λ is 38.2 × 10⁻¹⁶ Ω m² along a, 46.7 along b and 47.0 along c, with a harmonic mean of 43.5.", "The remaining notes are on the crystal's structure and ground state.", "The crystal lies 62 meV per atom above another structure of this formula, a measured one (COD 7222781) in space group P-62m."]}, "run_times": {"this_property": ["r²SCAN single point with band energies, 7 runs (12 atoms, 160 k-points): from 13 s (bands at 56 k-points) to 77 s (bands at 320 k-points) on 16 vCPUs (Intel Xeon), summing to 4.0 min.", "BoltzTraP2, band interpolation and Boltzmann transport, 4 runs (12 atoms, 6 bands): from 3 s (308 irreducible k-points) to 5 s (795 irreducible k-points) on 4 vCPUs (Intel Xeon), summing to 16 s.", "Together these used 66 vCPU-minutes."]}}